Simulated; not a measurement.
{"formula": "Nd2Te3", "space_group": "Pnma", "property": "relaxed structure and ground state", "method": {"name": "MS2", "program": "VASP 6.6.1", "in_general": "The crystal is relaxed with density functional theory in VASP, a plane-wave PAW code, using MS2, a meta-GGA functional, with spin. DFT starts from a learned potential's guess (PET-MAD or PET-OMat) where that lies near the starting structure, and from the starting structure too where the guess goes far. A few collinear magnetic orders are tried wherever a moment survives, and the relaxation keeps the starting symmetry unless such an order lowers it. All this is at 0 K, for perfectly ordered crystals, without zero-point energy, spin–orbit coupling, a Hubbard U or long-range dispersion forces. VASP gives the energies, forces and stresses, and our own optimiser moves the atoms and the cell, with the stress corrected for the finite cutoff. In our tests, runs on one structure settled in states up to 0.17 eV per atom apart, and volumes were up to 8% too small.", "caveats": ["Holding 4f in the core can leave false steps in formation energy against La and Lu, which keep it in the valence. We haven't measured them in MS2. A frozen 4f shell overstates the lanthanides' contraction. In our r²SCAN tests against measured cells, insulators' volumes were typically 2% too large with Pr or Nd and 1 to 2% too small with Dy to Tm, against 0.5% too large with Y, La or Lu.", "Our PAW files hold the 4f electrons of Nd in the core, as those of a trivalent ion, so its 4f moments and levels are left out unless a method treats that shell by name."]}, "notes": ["Nd is calculated as trivalent, with its 4f electrons held in the core, so their moment and levels are left out.", "Holding 4f in the core can leave false steps in formation energy against La and Lu, which keep it in the valence. We haven't measured them in MS2. A frozen 4f shell overstates the lanthanides' contraction. In our r²SCAN tests against measured cells, insulators' volumes were typically 2% too large with Pr or Nd and 1 to 2% too small with Dy to Tm, against 0.5% too large with Y, La or Lu."], "values": {"volume_Å3_per_atom": 31.86, "density_g_per_cm3": 7.0, "formation_energy_eV_per_atom": -1.545, "band_gap_eV": 0.0, "magnetic_order_without_4f_moments": "none"}, "structure": {"cell": {"a": 12.265, "b": 4.391, "c": 11.832}, "sites": [["Nd", "4c", 0.0173, 0.25, 0.1879], ["Nd", "4c", 0.1978, 0.25, 0.4957], ["Te", "4c", 0.1194, 0.25, 0.9424], ["Te", "4c", 0.2743, 0.25, 0.1991], ["Te", "4c", 0.4594, 0.25, 0.8787]], "relaxed_in": "MS2", "starting_structure": "a measured one from the Crystallography Open Database", "before_relaxation": {"space_group": "Pnma", "cell": {"a": 12.186, "b": 4.387, "c": 11.869}, "sites": [["Nd", "4c", 0.0153, 0.25, 0.1876], ["Nd", "4c", 0.196, 0.25, 0.4993], ["Te", "4c", 0.1196, 0.25, 0.9431], ["Te", "4c", 0.274, 0.25, 0.2], ["Te", "4c", 0.4562, 0.25, 0.8764]]}}, "measured": ["Measured at 153 K: a = 12.186 Å, b = 4.387 Å and c = 11.869 Å (Ijjaali and Ibers, Acta Crystallographica C, 2002; COD 2012921). The relaxed volume is 0.4% larger. In the measured cell, the relaxed fractional coordinates put every atom within 0.05 Å of its measured place."], "notes_on_the_results": {"notes": ["Relaxed Nd₂Te₃: space group Pnma, 20 atoms in the primitive cell, 31.86 Å³ per atom, 7.00 g/cm³", "Neighbours: Nd1 has 7 Te (6 at 3.16 and 1 at 3.27 Å). Nd2 has 8 Te at 3.20 to 3.63 Å. Te1 has 5 Nd (3 at 3.16 and 2 at 3.20 Å). Te2 has 5 Nd at 3.16 to 3.63 Å. Te3 has 5 Nd (2 at 3.16, 2 at 3.23 and 1 at 3.28 Å).", "Formation energy: −1.545 eV per atom, from double hcp Nd (space group P6_3/mmc) and trigonal Te (space group P3_121).", "Magnetism: no moments. No lower state came from starting with parallel spins. Nd's 4f moment is left out, since its 4f electrons are held in the core.", "Band gap (MS2): none, or under 0.05 eV, as the valence and conduction bands touch or nearly do. The density of states at the Fermi level, averaged over about 0.1 eV, is 0.03 per eV per atom."]}, "run_times": {"this_calculation": ["The learned potential PET-OMat, first guess at the structure, which DFT may not use (20 atoms): 19 s on 4 vCPUs (Intel Xeon).", "VASP, MS2 single point, 2 runs (20 atoms, light settings): 8.2 min (40 k-points) and 11 min (12 k-points, spin-polarised) on 4 vCPUs (AMD EPYC).", "VASP, MS2 single point, 2 runs (20 atoms): 4.0 min (84 k-points) and 12 min (40 k-points, spin-polarised, light settings) on 16 vCPUs (AMD EPYC).", "The learned potential PET-OMat, finite-difference Hessian to precondition DFT's relaxation (20 atoms): 8 s on 4 vCPUs (Intel Xeon).", "VASP, MS2 relaxation (20 atoms, 32 k-points, 3 steps): 11 min on 16 vCPUs (AMD EPYC).", "VASP, MS2 single point with band energies (20 atoms, 84 k-points, bands at 216 k-points): 71 min on 16 vCPUs (AMD EPYC).", "Together these used 27 vCPU-hours."]}}